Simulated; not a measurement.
{"formula": "Mg6AuGa", "space_group": "I4/mmm", "property": "Mössbauer parameters", "of": {"nucleus": "197Au"}, "method": {"name": "r²SCAN", "program": "dft", "known_error": "Those of linear gold(I) were 11 to 38% too small, and those of square-planar gold(III) up to 1.9 mm/s off, most of all where the measured one is near zero."}, "notes": ["Spin–orbit coupling is left out, which can move the gradients at and beside Au. In our tests it moved some heavy elements' by next to nothing, and Bi's in Bi₂Se₃ by over half.", "The line was fitted to shifts from −1.47 to +2.45 mm/s, so one outside that range may be further off."], "values": {"sites": {"Au": {"isomer_shift_mm_per_s": null, "quadrupole_splitting_mm_per_s": -0.58, "Vzz_1e21_V_per_m2": -5.44, "asymmetry": 0, "Vzz_axis": "along c"}}}, "structure": {"cell": {"a": 4.899, "c": 13.308}, "sites": [["Mg", "4e", 0, 0, 0.2468], ["Mg", "8g", 0, 0.5, 0.1123], ["Au", "2a", 0, 0, 0], ["Ga", "2b", 0, 0, 0.5]], "relaxed_in": "r²SCAN", "starting_structure": "a calculated one from the Alexandria database"}, "ground_state": {"method": "r²SCAN", "program": "dft", "energy_above_hull_meV_per_atom": 98, "magnetic_order": "none"}, "notes_on_the_results": {"notes": ["The parameters are for atoms at rest. Velocities are for the γ ray of 77.3 keV. The splitting has the sign of eQVzz, for the ground level's tabulated quadrupole moment Q of +547 mb (Stone, IAEA, INDC(NDS)-0833, 2021).", "At Au the isomer shift comes out as +4.54 mm/s.", "At Au, a coarser mesh of k-points changes the quadrupole splitting by 0.07 mm/s.", "By Löwdin's projections in the DFT code, Au's d orbitals hold 9.80 electrons, and dxy + dx²−y² − (dxz + dyz)/2 − dz² is −0.01, with z along the axis of Vzz. These counts move charge from anions to cations, so they compare only between sites with like neighbours, and to about 0.03 electron. A positive imbalance makes Vzz more positive, but uneven p orbitals, which aren't counted, often outweigh it.", "The isomer shift is against a source in Pt, from the density at the nucleus by a straight line that is fitted to the measured shifts of 12 sites. It misses those by nearly a fifth of their range, so the shift isn't given as a value."]}, "run_times": {"this_property": ["r²SCAN single point with electric field gradients (8 atoms, 3,087 k-points): 30 s on 4 vCPUs (Intel Xeon).", "r²SCAN single point with electric field gradients on a coarser k-mesh as a check (8 atoms, 1,200 k-points): 44 s on 4 vCPUs (Intel Xeon).", "r²SCAN single point (8 atoms, 576 k-points): 24 s on 4 vCPUs (Intel Xeon).", "Together these used 6.5 vCPU-minutes."]}}